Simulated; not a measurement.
{"formula": "Ba3CaIr2O9", "space_group": "C2/c", "property": "vacancy", "of": {"defect": "Ca vacancy", "charge": 0}, "method": {"name": "r²SCAN supercell, relaxed in a fixed cell", "program": "dft", "known_error": "In 25 pure metals the vacancy's energy was 0.3 eV from the measured one on average and up to 1.1 eV off; no alloy or metallic compound was checked, and of magnetic compounds only two oxides, whose O vacancies were 0.3 and 0.9 eV too high."}, "notes": ["It is in an antiferromagnetic supercell of 120 atoms that repeats every 11.8 Å.", "In the compound the chemical potential of Ca is at most its element's, and wherever it is lower, the vacancy costs less by as much.", "The values leave out spin–orbit coupling.", "The remaining notes are on the crystal's structure and ground state.", "The crystal's structure is within 0.1 Å of space group P6_3/mmc.", "Without a U, r²SCAN can turn an insulating oxide or halide with moments into a metal.", "The magnetic orders were compared without spin–orbit coupling, which is strong on Ir, and can change which is lowest.", "r²SCAN can give a metal moments that are too large, or that the real one lacks, and can choose the wrong order."], "caution": "The crystal's structure or ground state is in some doubt; see the notes after the results.", "structure": {"cell": {"a": 5.895, "b": 10.217, "c": 14.572, "beta": 90.3}, "sites": [["Ba", "4e", 0, -0.0001, 0.25], ["Ba", "8f", 0.001, 0.3333, 0.5863], ["Ca", "4a", 0, 0, 0], ["Ir", "8f", 0.0022, 0.3332, 0.1638], ["O", "4e", 0, 0.4886, 0.25], ["O", "8f", 0.0041, 0.1795, 0.0882], ["O", "8f", 0.2268, 0.4103, 0.4131], ["O", "8f", 0.2334, 0.2554, 0.2515], ["O", "8f", 0.2354, 0.4104, 0.09]], "relaxed_in": "r²SCAN", "starting_structure": "a calculated one from the Materials Project"}, "values": {"formation_energy_with_its_atom_put_in_its_element_eV": 6.97, "the_same_with_no_atom_moved_eV": 7.65, "element_as": "fcc Ca (space group Fm-3m)", "change_of_net_moment_muB": 0.0}, "ground_state": {"method": "r²SCAN", "program": "dft", "energy_above_hull_meV_per_atom": 8, "magnetic_order": "antiferromagnetic"}, "notes_on_the_results": {"notes": ["A magnetic order or a slight distortion makes its Ca atoms unlike, and this is the cheapest that was calculated.", "Relaxing moves the nearest atoms: 6 O by 0.05 Å outwards.", "A learned potential (PET-OMat) gave DFT its first guesses, and found no other low minimum by pushing the atoms around this vacancy. Also relaxed: another Ca, at the same energy (its largest move is Ba's 0.17 Å).", "The remaining notes are on the crystal's structure and ground state.", "Another structure of this formula, one from the Materials Project in space group P-3m1, lies 5 meV per atom below the crystal.", "In its magnetic order, a distortion strains the crystal by up to 0.5% and shifts atoms by up to 0.06 Å, which is averaged out in the structure that is given.", "Spin–orbit coupling takes the ground state's density of states at the Fermi level from 0.22 to 0.52 per eV per atom. So large a change may come from a sharp peak, and is then unreliable.", "By the formula's charges, its Ir has four 5d electrons, and in an octahedron spin–orbit coupling usually leaves such an ion with no moment (J = 0). So the real crystal may well have no moments on Ir, and no order of them. In our tests K₂OsBr₆ and Ba₂YIrO₆ kept their moments even with the coupling, though both are really non-magnetic (Warzanowski et al., doi:10.1103/PhysRevB.108.125120, 2023; and Hammerath et al., arXiv:1707.06027, 2017)."]}, "run_times": {"this_property": ["Choice of a supercell: 1 s on 16 vCPUs (AMD EPYC).", "The learned potential PET-OMat, relaxations of a supercell with a vacancy (119 atoms, 2 defect positions): 2.2 min on 16 vCPUs (AMD EPYC).", "r²SCAN relaxation in a fixed cell, 3 runs (12 k-points, spin-polarised, 5 steps): from 4.2 min to 5.0 min (both of those: 119 atoms) on 16 vCPUs (AMD EPYC), summing to 14 min.", "r²SCAN single point, 4 runs (spin-polarised): from 42 s (60 atoms, 24 k-points) to 3.4 min (60 atoms, 180 k-points) on 16 vCPUs (AMD EPYC), summing to 10 min.", "r²SCAN single point, 2 runs (119 atoms, 90 k-points, spin-polarised): 8.3 to 11 min each on 32 vCPUs.", "Together these used 17 vCPU-hours.", "Its runs, timed or not, include those on the perfect crystal, but not any shared ones behind its element's energy."]}}